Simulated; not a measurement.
{"material": "rutile TiO₂ with 1 Ga for Ti and 1 Cl for O in 8 formula units, in the lowest arrangement found, stress-free", "wanted": "its energy against competing phases", "series": ["rutile TiO₂ with 1 M for Ti and 1 Cl for O in 8 formula units, in the lowest arrangement found, stress-free: M changes", "rutile TiO₂ with 1 Ga for Ti in 8 formula units, made neutral, in the lowest arrangement found, stress-free: what makes it neutral changes", "rutile TiO₂ with n times 1 Ga for Ti and 1 Cl for O, in the lowest arrangement found, stress-free: the share changes"], "method": "Plane-wave PAW DFT in VASP 6.6.1 (a patched build, r10 and r13), at 0 K and without spin, in a neutral periodic cell, Ti₇GaO₁₅Cl. It has a cutoff of 600 eV, mostly the GW potentials, a correction for Pulay stress, and 16 k-points, moved a quarter of a step off Γ. The learned potential PET-MAD relaxed all 5 distinct arrangements of the added and missing atoms. It then searched for distortions from 184 shaken starts, and PBEsol relaxed its lowest 5 minima and went on from the lowest. The arrangements had two searches, of which the second and longer favoured symmetric ones, and replaced the first only if PBEsol put it 3 meV per formula unit lower. Each functional relaxed the atoms and the lattice itself, and went on downhill wherever a vibration at Γ was unstable, alone or with a strain, whose stiffness was taken from the learned potential. So only distortions with this cell's period were tried. Each other phase has its own search and relaxations, in a cell and on a k-mesh of its own. The α-PbO₂-type cell had no test of its vibrations in DFT. PBEsol had put 2 other forms of the anatase cell, with up to 5.1% less volume, within 13 meV per formula unit of its own, so r²SCAN+rVV10 and the LDA then relaxed them too. Since the functionals then had different forms of the anatase cell, r²SCAN+rVV10, PBEsol and the LDA each relaxed another functional's form too. That gave no minimum of this phase over 0.5 meV per formula unit below the one that each functional already had, which may be such a form itself. Each functional's values are for the lowest minimum of this phase that it reached, to within 0.5 meV per formula unit, and any force constants that it takes from PBEsol are for PBEsol's own relaxation of that form or of its start. HSE06's energies are for the r²SCAN+rVV10 structures, as PBEsol's on a fine k-mesh plus the hybrid's change from it on a coarse one.", "definitions": "A formula unit is that of the undoped host, TiO₂, with its share of any added or missing atoms. Energies have no zero-point or thermal part, and no surfaces. A cell's framework is the bonds of the cations on Ti's sites, up to 1.3 times each one's mean length. The cell counts as its phase while it keeps most of the ideal framework's bonds, gains few others, and keeps roughly its shape, so it may be tilted, distorted, or rebuilt around a dopant. Coordinations are Hoppe's effective ones.", "known_errors": ["Against measurements, where the first method is judged by marks that were set beforehand.", "The enthalpy from undoped rutile to anatase, brookite and α-PbO₂-type TiO₂, in r²SCAN+rVV10, PBEsol, the LDA and HSE06: 3 changes are off by 169%, 287%, 240% and 305% of their mean size (mark 50%); the sign is right in 0, 0, 0 and 0 of 3 (mark 100%). That misses.", "Every method here puts undoped anatase, brookite and α-PbO₂-type TiO₂ below rutile, though all three are measured to lie above it.", "In four cases, finer k-meshes moved these energies by up to 1.5 meV per formula unit (6% of that difference), and HSE06's by up to 4 meV (1% of that one).", "A doped cell is one arrangement, and not an average over them. So the arrangement, and the cell's shape, can decide the sign of a change, and of a trend with the share.", "The learned potential slightly favours polar forms. Of the first 135 cells that were searched again from another seed, two ended lower, by 1 and 4 meV per formula unit. "], "doubts": ["Some of these results are doubtful; see the notes after them."], "the anatase phase's energy over the rutile one's, in meV per formula unit": {"r²SCAN+rVV10": 59.2, "PBEsol": -1.4, "LDA": 32.2, "HSE06": -41.6, "methods_agree_on_the_sign": "no"}, "the α-PbO₂-type phase's energy over the rutile one's, in meV per formula unit": {"r²SCAN+rVV10": 5.7, "PBEsol": 10.7, "LDA": 0.2, "HSE06": 32.0, "methods_agree_on_the_sign": "too close to tell"}, "changes": {"from": "rutile TiO₂, stress-free", "the anatase phase's energy over the rutile one's, in meV per formula unit": {"r²SCAN+rVV10": 63.5, "PBEsol": 61.4, "LDA": 66.8, "HSE06": 49.7, "methods_agree_on_the_sign": "yes"}, "the α-PbO₂-type phase's energy over the rutile one's, in meV per formula unit": {"r²SCAN+rVV10": 32.3, "PBEsol": 33.1, "LDA": 28.7, "HSE06": 38.2, "methods_agree_on_the_sign": "yes"}}, "each_phase_in_r²SCAN+rVV10": {"rutile": {"space_group": "Cm", "a_b_c_A": [4.685, 4.685, 2.981], "volume_per_formula_unit_A3": 32.65, "mean_bond_A_and_coordination": {"Ga": [1.979, 5.4], "Ti": [1.935, 5.2]}, "framework's_bonds": {"ideal": 48, "lost": 0, "new": 0}, "largest_shift_from_an_ideal_site_A": 0.39, "HSE06_gap_eV": 3.68}, "anatase": {"space_group": "P1", "a_b_c_A": [3.689, 4.268, 9.328], "volume_per_formula_unit_A3": 36.71, "mean_bond_A_and_coordination": {"Ga": [1.913, 4.2], "Ti": [1.908, 5.0]}, "framework's_bonds": {"ideal": 48, "lost": 4, "new": 0}, "largest_shift_from_an_ideal_site_A": 0.63, "HSE06_gap_eV": 4.04}, "α-PbO₂-type": {"space_group": "P1", "a_b_c_A": [4.61, 5.607, 4.945], "volume_per_formula_unit_A3": 31.9, "mean_bond_A_and_coordination": {"Ti": [1.924, 4.9], "Ga": [1.966, 5.4]}, "framework's_bonds": {"ideal": 48, "lost": 0, "new": 0}, "largest_shift_from_an_ideal_site_A": 0.35, "HSE06_gap_eV": 4.02}}, "notes_on_the_results": {"doubts": ["The anatase cell ends in another form in the LDA than in r²SCAN+rVV10 and PBEsol, so their values are for different structures, in which some distances differ by about 2.0 Å or more, even at one volume.", "The functionals end in different forms of the anatase cell, whose framework's bonds number 44 in r²SCAN+rVV10, 44 in PBEsol and 48 in the LDA."]}, "run_times": ["a search with the learned potential PET-MAD, 3 runs (24 atoms): 86 to 94 s each on 16 vCPUs (Intel Xeon).", "a search with the learned potential PET-MAD, 3 runs (24 atoms): 131 to 249 s each on 32 vCPUs (AMD EPYC, Intel Xeon).", "PBEsol relaxation in VASP, 20 runs (24 atoms): 83 to 544 s each on 16 vCPUs (AMD EPYC, Intel Xeon).", "PBEsol forces on displaced atoms in VASP, 20 runs (24 atoms): 650 to 1,499 s each on 16 vCPUs (AMD EPYC, Intel Xeon).", "r²SCAN+rVV10 relaxation in VASP, 7 runs (24 atoms): 482 to 1,836 s each on 16 vCPUs (AMD EPYC, Intel Xeon).", "PBEsol permittivity and Born charges by perturbation theory in VASP, 4 runs (24 atoms): 527 to 2,245 s each on 16 vCPUs (AMD EPYC, Intel Xeon).", "r²SCAN+rVV10 forces on displaced atoms in VASP, 12 runs (24 atoms): 667 to 1,734 s each on 16 vCPUs (AMD EPYC, Intel Xeon).", "r²SCAN+rVV10 forces on a crystal that slides across the grid in VASP, 3 runs (24 atoms): 331 to 847 s each on 16 vCPUs (AMD EPYC).", "LDA relaxation in VASP, 7 runs (24 atoms): 127 to 486 s each on 16 vCPUs (AMD EPYC, Intel Xeon).", "LDA forces on displaced atoms in VASP, 9 runs (24 atoms): 190 to 956 s each on 16 vCPUs (AMD EPYC, Intel Xeon).", "r²SCAN+rVV10 relaxation under constant forces in VASP, 4 runs (24 atoms): 1,072 to 2,398 s each on 16 vCPUs (AMD EPYC).", "r²SCAN+rVV10 levels on a fine mesh in VASP (24 atoms): 1,001 s on 16 vCPUs (AMD EPYC).", "PBEsol relaxation under constant forces in VASP, 2 runs (24 atoms): 440 to 573 s each on 16 vCPUs (AMD EPYC).", "PBEsol levels on a fine mesh in VASP, 4 runs (24 atoms): 187 to 430 s each on 16 vCPUs (AMD EPYC).", "LDA permittivity and Born charges by perturbation theory in VASP (24 atoms): 1,073 s on 16 vCPUs (AMD EPYC).", "LDA relaxation under constant forces in VASP, 2 runs (24 atoms): 364 to 417 s each on 16 vCPUs (AMD EPYC).", "LDA levels on a fine mesh in VASP (24 atoms): 250 s on 16 vCPUs (AMD EPYC).", "HSE06 single point in VASP, 3 runs (24 atoms): 683 to 805 s each on 32 vCPUs (AMD EPYC, Intel Xeon).", "dielectric-dependent hybrid single point in VASP (24 atoms): 748 s on 32 vCPUs (AMD EPYC)."]}